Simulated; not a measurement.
{"formula": "NiRu2B2", "space_group": "P4/mbm", "property": "Bader charges", "method": {"name": "r²SCAN, with Bader's analysis of the density", "program": "our DFT code", "known_error": "In our tests on over 100 crystals, our DFT code's and VASP's mean charges of an element differed by 0.01 e in the median, and by about 0.3 e at most, in perchlorates, where our DFT code's match a calculation with all the electrons."}, "notes": ["A Bader charge is not an oxidation state: in a salt it's usually smaller, and in an alloy it also counts how the atoms share the space.", "Our own script averages the atoms' charges, and gives any maximum of the density on a bond between two like atoms of a non-metal or metalloid to those atoms.", "Electrons between the atoms, as in an electride, count as an atom's unless the density has a maximum there."], "structure": {"cell": {"a": 5.362, "c": 3.349}, "sites": [["Ni", "2a", 0, 0, 0], ["Ru", "4h", 0.1746, 0.6746, 0.5], ["B", "4g", 0.3777, 0.8777, 0]], "relaxed_in": "r²SCAN", "starting_structure": "a calculated one from the Alexandria database"}, "values": {"mean_charges_e": {"Ni": 0.09, "Ru": 0.17, "B": -0.21}, "mean_basin_volumes_Å3": {"Ni": 9.2, "Ru": 12.6, "B": 6.9}}, "ground_state": {"method": "r²SCAN", "program": "our DFT code", "energy_above_hull_meV_per_atom": 81, "magnetic_order": "none"}, "run_times": {"this_property": ["Our DFT code, r²SCAN single point with Bader charges (10 atoms, 882 k-points): 42 s on 4 vCPUs (Intel Xeon)."]}}